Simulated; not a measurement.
{"formula": "MnIn2F6", "space_group": "P-1", "property": "electric field gradients and quadrupole couplings", "method": {"name": "r²SCAN+U (U = 1.7 eV on Mn)", "program": "dft", "known_error": "In our tests on 74 crystals, none a known magnet or with a U, 83 quadrupole couplings lay typically 10% from the measured ones, but small ones can be far off, and in four salts with nearly degenerate d orbitals Fe's Mössbauer splittings were mostly 1.6 to 3 times too large."}, "notes": ["The gradients are for atoms at rest. Vzz is the tensor's principal value of largest size. A coupling is the size of eQVzz/h, for the isotope's tabulated quadrupole moment Q (Stone, IAEA, INDC(NDS)-0833, 2021). A site's number counts its element's sites in the structure's order.", "Spin–orbit coupling is left out, which can move the gradients at and beside In. In our tests it moved some heavy elements' by next to nothing, and Bi's in Bi₂Se₃ by over half.", "The gradients are those of the magnetic state, whose order, uneven filling of the orbitals or slight distortion can give a site a gradient or an asymmetry that the structure's symmetry forbids. Where it makes a site's atoms differ, the largest is given. An NQR line leaves out the hyperfine field of that order, which would split it.", "The remaining notes are on the crystal's structure and ground state.", "In our tests on five chlorides and bromides, the gap in r²SCAN with a U was up to 1.5 eV too narrow. We have tested no fluoride, whose gap may be several eV too narrow.", "r²SCAN+U can choose the wrong magnetic order, or give one to a crystal that really has none."], "caution": "Some of these results are doubtful; see the notes after them.", "structure": {"cell": {"a": 4.847, "b": 4.965, "c": 5.698, "alpha": 111.42, "beta": 101.65, "gamma": 89.95}, "sites": [["Mn", "1a", 0, 0, 0], ["In", "2i", 0.4217, 0.3777, 0.6549], ["F", "2i", 0.0629, 0.5995, 0.7636], ["F", "2i", 0.241, 0.9535, 0.3482], ["F", "2i", 0.3626, 0.24, 0.952]], "relaxed_in": "r²SCAN+U (U = 1.7 eV on Mn)", "starting_structure": "a calculated one from the Alexandria database"}, "values": {"sites": {"Mn": {"Vzz_1e21_V_per_m2": -6.35, "asymmetry": 0.56, "isotope": "55Mn", "quadrupole_coupling_size_MHz": 50.6, "highest_NQR_line_MHz": 14.4}, "In": {"Vzz_1e21_V_per_m2": -20.2, "asymmetry": 0.58, "Vzz_axis": "towards a neighbouring F", "isotope": "115In", "quadrupole_coupling_size_MHz": 377, "highest_NQR_line_MHz": 61.1}, "F1": {"Vzz_1e21_V_per_m2": 8.21, "asymmetry": 0.41}, "F2": {"Vzz_1e21_V_per_m2": -6.22, "asymmetry": 0.29}, "F3": {"Vzz_1e21_V_per_m2": -7.67, "asymmetry": 0.8}}}, "ground_state": {"method": "r²SCAN+U", "program": "dft", "energy_above_hull_meV_per_atom": 4, "magnetic_order": "antiferromagnetic"}, "notes_on_the_results": {"notes": ["By Löwdin's projections, In's p orbital along the axis of Vzz holds 0.52 electrons, and the two across it 0.29 each on average. These counts move charge from anions to cations, so they compare only between sites with like neighbours, and to about 0.03 electron. In our tests such counts followed large changes of a gradient, but not always those of about 10%.", "Where the asymmetry is near 1, Vzz's sign and axis say little."]}, "run_times": {"this_property": ["r²SCAN+U single point with electric field gradients (18 atoms, 168 k-points, spin-polarised): 41 s on 16 vCPUs (AMD EPYC).", "r²SCAN+U single point (18 atoms, 168 k-points, spin-polarised): 53 s on 16 vCPUs (AMD EPYC).", "Together these used 25 vCPU-minutes."]}}